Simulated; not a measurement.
{"formula": "V2Pd9In", "space_group": "P4/mmm", "property": "relaxed structure and formation energy", "method": {"name": "r²SCAN", "program": "dft", "known_error": "On magnetic metals in our tests, it missed measured formation enthalpies by 0.08 eV per atom and volumes by 2% on average. Its competing phases and elements may have used any of our builds. Put on one zero, their energies agreed within 0.13 meV per atom in nine of ten, but about one magnetic run in fifty ended in another state."}, "notes": ["A learned potential took the relaxation's first steps, and DFT finished it. No distortion of lower symmetry was looked for, except any that an order of spins or orbitals brings, so the crystal may be unstable against one.", "The hull is built from a list of measured and predicted phases of these elements, in the same method. Most of those were relaxed by a learned potential and then loosely by DFT, which in a few left the potential's cell as it was.", "In our tests the cohesive energies of 22 transition metals missed by 0.4 eV per atom on average, and a compound carries its elements' errors in proportion.", "The states at the Fermi level are averaged over about 0.1 eV.", "A label such as Pd1 counts that element's sites, in the structure's order.", "The formation energy is relative to bcc V, fcc Pd (ferromagnetic in r²SCAN, unlike the real metal; the moments lower that metal by about 10 meV per Pd atom) and tetragonal In.", "Our list of phases has no other structure of this formula, so none was compared.", "r²SCAN can give a metal moments that are too large, or that the real one lacks, and can choose the wrong order."], "values": {"formation_energy_eV_per_atom": -0.358, "energy_above_hull_meV_per_atom": 2, "cohesive_energy_eV_per_atom": 4.41, "band_gap_eV": 0.0, "states_at_fermi_level_per_eV_per_atom": 0.53, "unenhanced_sommerfeld_coefficient_mJ_per_K2_per_mol_of_atoms": 1.24, "density_g_per_cm3": 10.82, "volume_Å3_per_atom": 15.02, "magnetic_order": "antiferromagnetic", "kind_of_order_is_decided_in_this_method": true, "net_moment_μB_per_formula_unit": 0.0, "dimensions_of_bonding": 3, "is_polar": false, "nearest_neighbours_Å": {"V–Pd": 2.68, "Pd–Pd": 2.73, "Pd–In": 2.76}, "neighbours": {"V": "12 Pd (4 at 2.68, 4 at 2.76 and 4 at 2.78 Å) [cuboctahedron]", "Pd1": "4 In at 2.76 Å and 8 Pd at 2.86 Å [cuboctahedron]", "Pd2": "8 Pd (4 at 2.73 and 4 at 2.76 Å) and 4 V at 2.78 Å [cuboctahedron]", "Pd3": "8 Pd at 2.73 Å and 4 V at 2.76 Å [cuboctahedron]", "Pd4": "2 V at 2.68 Å, 8 Pd (2 at 2.73, 4 at 2.76 and 2 at 2.86 Å) and 2 In at 2.86 Å [cuboctahedron]", "In": "12 Pd (4 at 2.76 and 8 at 2.86 Å) [cuboctahedron]"}, "shortest_distances_of_other_pairs_Å": {"V–V": 3.9, "In–In": 3.9, "V–In": 3.93}, "lowest_mixture_of_other_formulas": [{"formula": "VPd6In", "space_group": "P4/mmm", "share_of_atoms": 0.667, "formation_energy_eV_per_atom": -0.402, "structure_is_from": "Alexandria"}, {"formula": "VPd3", "space_group": "I4/mmm", "share_of_atoms": 0.333, "formation_energy_eV_per_atom": -0.278, "structure_is_from": "the Materials Project"}], "energy_above_that_mixture_meV_per_atom": 2}, "structure": {"cell": {"a": 3.904, "c": 11.825}, "sites": [["V", "2g", 0, 0, 0.3326], ["Pd", "1c", 0.5, 0.5, 0], ["Pd", "2e", 0, 0.5, 0.5], ["Pd", "2h", 0.5, 0.5, 0.3381], ["Pd", "4i", 0, 0.5, 0.1769], ["In", "1a", 0, 0, 0]], "relaxed_in": "r²SCAN", "before_relaxation": {"source": "a calculated one from the Alexandria database", "space_group": "P4/mmm", "cell": {"a": 3.934, "c": 11.879}, "sites": [["V", "2g", 0, 0, 0.3331], ["Pd", "1c", 0.5, 0.5, 0], ["Pd", "2e", 0, 0.5, 0.5], ["Pd", "2h", 0.5, 0.5, 0.3389], ["Pd", "4i", 0, 0.5, 0.1788], ["In", "1a", 0, 0, 0]]}}, "run_times": {"relaxation_and_ground_state": ["The learned potential PET-OMat, first guess at the structure, which DFT may not use (12 atoms): 10 s on 4 vCPUs (AMD EPYC).", "r²SCAN single point, 7 runs (12 atoms): from 10 s (50 k-points, spin-polarised) to 24 s (256 k-points, spin-polarised, light settings) on 4 vCPUs (AMD EPYC), summing to 2.2 min.", "r²SCAN single point, 12 runs (spin-polarised): from 14 s (24 atoms, 98 k-points, light settings) to 47 s (24 atoms, 294 k-points) on 16 vCPUs (AMD EPYC), summing to 5.3 min.", "r²SCAN relaxation, 2 runs (12 atoms, spin-polarised): 17 s (196 k-points, 5 steps) and 25 s (486 k-points, 4 steps) on 16 vCPUs (AMD EPYC).", "r²SCAN single point with band energies (24 atoms, 294 k-points, bands at 72 k-points, spin-polarised): 91 s on 16 vCPUs (AMD EPYC).", "Together these used 2.2 vCPU-hours."]}}